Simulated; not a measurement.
{"formula": "Cs2PdSe8", "space_group": "I4_1/acd", "property": "relaxed structure and ground state", "method": {"name": "BEEF-vdW", "program": "VASP 6.6.1", "in_general": "The crystal is relaxed with density functional theory in VASP, a plane-wave PAW code, using BEEF-vdW, a nonlocal van der Waals functional that was trained on molecules, solids and surfaces, with spin. DFT starts from a learned potential's guess (PET-MAD or PET-OMat) where that lies near the starting structure, and from the starting structure too where the guess goes far. A few collinear magnetic orders are tried wherever a moment survives, and the relaxation keeps the starting symmetry unless such an order lowers it. All this is at 0 K, for perfectly ordered crystals, without zero-point energy, spin–orbit coupling or a Hubbard U. VASP gives the energies, forces and stresses, and our own optimiser moves the atoms and the cell, with the stress corrected for the finite cutoff."}, "structure": {"origin_choice": 2, "cell": {"a": 15.511, "c": 13.565}, "sites": [["Cs", "16f", 0.1149, 0.3649, 0.125], ["Pd", "8a", 0, 0.25, 0.375], ["Se", "32g", 0.0297, 0.0918, 0.8821], ["Se", "32g", 0.0919, 0.0058, 0.3393]], "relaxed_in": "BEEF-vdW", "starting_structure": "a calculated one from the Materials Project", "before_relaxation": {"space_group": "I4_1/acd", "origin_choice": 2, "cell": {"a": 15.221, "c": 13.165}, "sites": [["Cs", "16f", 0.1156, 0.3656, 0.125], ["Pd", "8a", 0, 0.25, 0.375], ["Se", "32g", 0.0289, 0.0917, 0.8841], ["Se", "32g", 0.0928, 0.0047, 0.3404]]}}, "values": {"volume_Å3_per_atom": 37.09, "density_g_per_cm3": 4.09, "formation_energy_eV_per_atom": -0.518, "band_gap_eV": 1.21, "least_direct_gap_eV": 1.21, "magnetic_order": "none"}, "notes_on_the_results": {"notes": ["Relaxed Cs₂PdSe₈: space group I4_1/acd, 44 atoms in the primitive cell, 37.09 Å³ per atom, 4.09 g/cm³", "Neighbours: Cs has 10 Se at 3.76 to 4.38 Å and 2 Pd at 4.23 Å [2 more Se at 4.77 Å]. Pd has 4 Se at 2.50 Å [PdSe₄ square]. Se1 has 1 Se at 2.38 Å, 1 Pd at 2.50 Å (Se–Se–Pd 113°) and 3 Cs (1 at 3.76, 1 at 3.79 and 1 at 4.04 Å). Se2 has 2 Se at 2.38 and 2.43 Å (107° apart) and 2 Cs at 3.91 and 4.38 Å.", "Formation energy: −0.518 eV per atom, from bcc Cs (space group Im-3m), fcc Pd (space group Fm-3m, ferromagnetic in BEEF-vdW, unlike the real metal) and trigonal Se (space group P3_121).", "Magnetism: no moments survive from a start with parallel spins.", "Band gap (BEEF-vdW): 1.21 eV, direct, at the zone-boundary point k = (1, 0, 0). Here k is in the reciprocal axes of the conventional cell."]}, "run_times": {"this_calculation": ["The learned potential PET-MAD, first guess at the structure, which DFT may not use (44 atoms): 11 s on 4 vCPUs (Intel Xeon).", "VASP, BEEF-vdW single point (44 atoms, 4 k-points, spin-polarised, light settings): 6.5 min on 32 vCPUs (AMD EPYC).", "The learned potential PET-OMat, finite-difference Hessian to precondition DFT's relaxation, 2 runs (44 atoms): 12 to 13 s each on 4 vCPUs (AMD EPYC).", "VASP, BEEF-vdW relaxation, 2 runs (44 atoms): 18 min (4 k-points, 4 steps) and 28 min (3×3×3 k-mesh, 3 steps) on 32 vCPUs (AMD EPYC).", "VASP, BEEF-vdW single point with band energies (44 atoms, 2×2×2 k-mesh, bands at 13 k-points): 11 min on 32 vCPUs (AMD EPYC).", "Together these used 33 vCPU-hours."]}}